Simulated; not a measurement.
{"formula": "RbNaMgP2O7", "space_group": "Pna2_1", "property": "band gap", "method": {"name": "HSE06, without phonons or spin–orbit coupling, but for the values that name the coupling", "program": "dft"}, "structure": {"cell": {"a": 14.702, "b": 5.161, "c": 9.472}, "sites": [["Rb", "4a", 0.0929, 0.0126, 0], ["Na", "4a", 0.1471, 0.5453, 0.3319], ["Mg", "4a", 0.1835, 0.0073, 0.5854], ["P", "4a", 0.0531, 0.4863, 0.6161], ["P", "4a", 0.2164, 0.4978, 0.7757], ["O", "4a", 0.0458, 0.5252, 0.1527], ["O", "4a", 0.0847, 0.7421, 0.5531], ["O", "4a", 0.0873, 0.2633, 0.5246], ["O", "4a", 0.107, 0.4565, 0.7684], ["O", "4a", 0.2341, 0.784, 0.7474], ["O", "4a", 0.2419, 0.413, 0.9234], ["O", "4a", 0.2432, 0.8156, 0.1661]], "relaxed_in": "r²SCAN", "starting_structure": "a measured one from the Crystallography Open Database"}, "values": {"band_gap_eV": 6.17, "gap_type": "direct", "valence_top_at": "Γ", "conduction_bottom_at": "Γ", "least_direct_gap_eV": 6.17, "band_gap_with_spin_orbit_eV": 6.17}, "ground_state": {"method": "r²SCAN", "program": "dft", "energy_above_hull_meV_per_atom": 0, "band_gap_eV": 5.07, "magnetic_order": "none"}, "notes_on_the_results": {"notes": ["Spin–orbit coupling doesn't change the gap in r²SCAN on this structure, and so is taken not to change HSE06's."], "on_the_method": {"known_error": "In our tests on 19 crystals other than halides to which it gave over 6 eV, HSE06 missed the measured gap, mostly an edge of absorption, by 0.65 eV on average, and was usually too narrow."}}, "run_times": {"this_property": ["HSE06 single point with band energies (48 atoms, 8 k-points, bands at 4 k-points): 42 s on 32 vCPUs (Intel Xeon).", "r²SCAN+SOC single point with band energies (48 atoms, 16 k-points, with a search for the band edges over many further k-points): 4.5 min on 16 vCPUs (AMD EPYC).", "Together these used 95 vCPU-minutes.", "Of these, the runs added for a study of the band edges with spin–orbit coupling (methods run: r²SCAN+SOC) used 72 vCPU-minutes.", "A calculation may also rest on runs that weren't added for it."]}}